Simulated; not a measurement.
{"formula": "NaNi(SO4)F·2H2O", "space_group": "P2_1/m", "property": "magnetic ordering temperature, exchange couplings and magnons", "method": {"name": "r²SCAN+U (U = 2.4 eV on Ni) fit to collinear orders' energies, with a classical Monte Carlo", "program": "The DFT code and UppASD 6.0.2", "known_error": "On oxides and fluorides with a U it was mostly too low, and came within a quarter of the measured ordering temperature for 7 of 9 in our first test but only 1 of 11 in a second, where it gave 0.1 to 2 times the measured one, and it was far too high for a ferromagnetic iodide."}, "notes": ["These values belong to the calculated collinear order, which may well not be the real one, and another order would have others.", "The couplings are from the energies of collinear orders, with the relaxed crystal held. 15 runs were made, in cells of up to 56 atoms. The k-meshes have 16 to 40 points.", "The model leaves out anisotropy, which can hold a collinear order against a small gain.", "The Curie–Weiss temperature is much rougher than an ordering temperature, and can have the wrong sign where couplings compete.", "A coupling's neighbours are the number of such pairs that an atom of its first site has, on average.", "With the same couplings, quantum spins S would have mean-field and Curie–Weiss temperatures (S + 1)/S times as large as these classical ones.", "With a U the couplings and magnons may still be too strong. Classical spins order too low, which can hide that in the temperature.", "The remaining notes are on the crystal's structure and ground state.", "In our tests on oxides of divalent Mn or Ni, the gap in r²SCAN with a U was mostly too narrow, by up to 1.8 eV.", "r²SCAN+U can choose the wrong magnetic order, or give one to a crystal that really has none."], "caution": "Some of these results are doubtful; see the notes after them.", "structure": {"cell": {"a": 5.662, "b": 7.239, "c": 7.125, "beta": 114.01}, "sites": [["Na", "2e", 0.3818, 0.25, 0.8109], ["Ni", "2a", 0, 0, 0], ["H", "4f", 0.2922, 0.5915, 0.375], ["H", "4f", 0.42, 0.0722, 0.3058], ["S", "2e", 0.8546, 0.25, 0.304], ["O", "2e", 0.1214, 0.25, 0.4551], ["O", "2e", 0.6715, 0.25, 0.4089], ["O", "4f", 0.2062, 0.5827, 0.8296], ["O", "4f", 0.3288, 0.5454, 0.2609], ["F", "2e", 0.1352, 0.25, 0.9867]], "relaxed_in": "r²SCAN+U (U = 2.4 eV on Ni)", "starting_structure": "a calculated one from the Materials Project"}, "values": {"neel_temperature_K": null, "mean_field_temperature_K": null, "curie_weiss_temperature_K": -34, "model_keeps_the_order": false, "magnon_bandwidth_meV": null, "mean_spins_with_what_they_induce_μB": {"Ni": 2.0}, "chief_couplings": [{"pair": "Ni–Ni", "distance_Å": 3.62, "neighbours": 2, "spins": "opposed", "J_meV": -4.36}, {"pair": "Ni–Ni", "distance_Å": 7.07, "neighbours": 2, "spins": "parallel", "J_meV": -0.05}]}, "ground_state": {"method": "r²SCAN+U", "program": "dft", "energy_above_hull_meV_per_atom": 0, "magnetic_order": "antiferromagnetic"}, "notes_on_the_results": {"notes": ["They are fitted to E = −Σ J e·e over pairs of unit vectors, so a positive J favours parallel spins. There are 6 couplings, out to 7.2 Å, which take in those of longer bonds. Of the couplings, 4 are too small to tell from none, and taken as none. The fit misses the energies by 0.04 meV per spin, where those energies span 8.9 meV per spin.", "All of one atom's couplings add up to: Ni +8.61 meV. In such a sum each counts as positive where it favours this order. In the model, parallel spins lie 8.7 meV per spin above this order, with the structure held.", "Cooled in UppASD, the model ends in a spiral or canted state, 0.11 meV per spin below this order. That gain is 2.4% of the cooled state's energy. In that state the Ni–Ni pairs at 7.07 Å that are parallel in this order have a mean cosine of −1.00.", "In a classical Monte Carlo (UppASD) the cooled state orders at 3.7 K, against 34 K in mean field. Since that state isn't the collinear order that was calculated, neither of its temperatures is given as a value. Its couplings of over a twentieth of the strongest join the spins only into chains. The Monte Carlo's figure then rests on what little holds the order together, and on the shape of the sample that was simulated, so it isn't given as a value. Whether and where the real crystal orders would also depend on quantum fluctuations and on the anisotropy, which is left out."]}, "run_times": {"this_property": ["r²SCAN+U single point, 15 runs (spin-polarised): from 8 s (28 atoms, 40 k-points) to 25 s (56 atoms, 24 k-points) on 16 vCPUs (AMD EPYC), summing to 4.2 min.", "UppASD, classical Heisenberg Monte Carlo temperature scan with the model's ground state (2 spins and 4 couplings per cell, supercells of some thousands of spins): 31 s on 16 vCPUs (Intel Xeon).", "Together these used 76 vCPU-minutes."]}}